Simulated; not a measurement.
{"formula": "Ta2Ni3Ga", "space_group": "P6_3/mmc", "property": "Bader charges", "method": {"name": "r²SCAN, with Bader's analysis of the density", "program": "our DFT code", "known_error": "In our tests on over 100 crystals, our DFT code's and VASP's mean charges of an element differed by 0.01 e in the median, and by about 0.3 e at most, in perchlorates, where our DFT code's match a calculation with all the electrons."}, "notes": ["A Bader charge is not an oxidation state: in a salt it's usually smaller, and in an alloy it also counts how the atoms share the space.", "Our own script averages the atoms' charges, and gives any maximum of the density on a bond between two like atoms of a non-metal or metalloid to those atoms.", "Electrons between the atoms, as in an electride, count as an atom's unless the density has a maximum there.", "The values leave out spin–orbit coupling.", "The remaining notes are on the crystal's structure and ground state.", "The magnetic orders were compared without spin–orbit coupling, which is strong on Ta, and can change which is lowest."], "caution": "The crystal's structure or ground state is in some doubt; see the notes after the results.", "structure": {"cell": {"a": 4.866, "c": 7.732}, "sites": [["Ta", "4f", "1/3", "2/3", 0.0634], ["Ni", "6h", 0.829, 0.658, 0.25], ["Ga", "2a", 0, 0, 0]], "relaxed_in": "r²SCAN", "starting_structure": "a calculated one from the Materials Project"}, "values": {"mean_charges_e": {"Ta": 0.93, "Ni": -0.57, "Ga": -0.14}, "mean_basin_volumes_Å3": {"Ta": 14.9, "Ni": 12.3, "Ga": 12.6}}, "ground_state": {"method": "r²SCAN", "program": "our DFT code", "energy_above_hull_meV_per_atom": 32, "magnetic_order": "ferromagnetic"}, "notes_on_the_results": {"notes": ["The remaining notes are on the crystal's structure and ground state.", "DFT often gives a metal weak moments that the real one lacks, so this one's may not be real."]}, "run_times": {"this_property": ["Our DFT code, r²SCAN single point with Bader charges (12 atoms, 700 k-points, spin-polarised): 26 s on 16 vCPUs (AMD EPYC)."]}}